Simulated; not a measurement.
{"formula": "In4AsP3", "space_group": "P-43m", "property": "a dopant's or impurity's charge states, levels and formation energy", "of": {"defect": "interstitial Cr"}, "series": ["Guests between the atoms in In4AsP3 (P-43m)", "Cr between the atoms in different crystals"], "results": {"r²SCAN+rVV10": {"method": {"name": "r²SCAN+rVV10 supercell at one k-point, searched from several starting structures in PBEsol, corrected for its size, and set against HSE06's band edges, with the energies of the states that are stable or nearly so from a larger supercell of 96 atoms at four k-points", "program": "VASP 6.6.1 for the supercells and the alignment of the band edges, and our DFT code for the host's permittivities, gap in HSE06 and competing phases, with our own scripts for the search, the relaxations and the size correction", "known_error": "As it's run here, against 10 measured levels of interstitials (all in Si or Ge), this method was 0.08 eV off on average, or 7% of the gap (18% at worst), where guessing mid-gap is 27% off. Any that it didn't find in the gap (2) count as at its edge. That passed our mark. The tests of the method as it's run here weren't blind: the calculation, and our rules for which values count, were refined after results on those cases had been seen, though nothing was fitted to them. Formation energies were checked only for 8 interstitial 3d metals in Si, and were 0.43 eV (16%) from measured ones on average, and mostly too low.", "formation_energies": "They are VASP's, all raised by 0.02 eV, which is our DFT code's difference from it on single points at a charge of +1, each with its own elements. That is because VASP's PAW files here are lighter."}, "values": {"host_band_gap_in_HSE06_eV": 1.15, "stable_charges": [2, 1, 0], "further_charges_may_be_stable": true, "transition_levels": [{"charges": "+2/+1", "above_valence_band_eV": 0.11, "below_conduction_band_eV": 1.03}, {"charges": "+1/0", "above_valence_band_eV": null, "below_conduction_band_eV": null}], "formation_energy_with_fermi_level_at_valence_band_top_eV": {"+3": 1.19, "+2": 0.85, "+1": 0.97, "0": null}, "formation_energy_with_fermi_level_in_mid_gap_eV": 1.54, "growth_for_these_energies": {"favours_the_defect": "most", "chemical_potentials_from_elements_at_0_K_eV": {"Cr": -0.47}, "in_equilibrium_with": ["elemental In", "solid InP from the Materials Project", "solid CrP from the Materials Project"]}, "unpaired_electrons": {"+2": 4, "+1": 5}}, "bader_charges": {"method": "Bader's partition of r²SCAN+rVV10's density in our DFT code, on VASP's structures and spins, in units of e. They are usually much smaller than formal charges.", "by_the_cell's_charge": {"+2": {"guest": 0.96, "nearest_neighbours": [{"element": "In", "count": 1, "mean_charge": 0.91, "in_the_perfect_crystal": 0.93}, {"element": "As", "count": 1, "mean_charge": -0.94, "in_the_perfect_crystal": -0.85}, {"element": "P", "count": 3, "mean_charge": -1.06, "in_the_perfect_crystal": -0.96}]}, "+1": {"guest": 0.77, "nearest_neighbours": [{"element": "In", "count": 3, "mean_charge": 0.9, "in_the_perfect_crystal": 0.93}, {"element": "As", "count": 1, "mean_charge": -0.95, "in_the_perfect_crystal": -0.85}, {"element": "P", "count": 3, "mean_charge": -1.07, "in_the_perfect_crystal": -0.96}]}}}, "second_code": {"method": "Our DFT code repeated the stable states in r²SCAN+rVV10 as single points on VASP's structures and spins, with its own PAW files and its own energies of the elements. It then searched each for a lower electronic state, with the spin free and the atoms held. The structures, the band edges, any change in a larger supercell and any hydrogen-like estimate are taken from the first calculation, so those aren't checked.", "levels_above_valence_band": {"(+2/+1)": {"VASP_eV": 0.11, "dft_eV": 0.14, "difference_as_percent_of_the_gap": 2.6}}, "formation_energy_from_the_elements_in_mid_gap": {"VASP_eV": 1.05, "dft_eV": 1.07, "difference_as_percent": 1.7}, "search_by_charge": {"+2": "It found no state more than 0.05 eV lower.", "+1": "It found no state more than 0.05 eV lower."}}}, "HSE06": {"method": {"name": "HSE06 supercell at one k-point, with the atoms relaxed from where r²SCAN+rVV10 left them after a search in PBEsol, and corrected for its size, with r²SCAN+rVV10's changes of energy in a larger supercell of 96 atoms at four k-points", "program": "Our DFT code, after the semilocal runs in VASP 6.6.1, with our own scripts for the search, the relaxations and the size correction", "known_error": "As it's run here, against 9 measured levels of interstitials (all in Si or Ge), this method was 0.13 eV off on average, or 12% of the gap (28% at worst), where guessing mid-gap is 26% off. Any that it didn't find in the gap (2) count as at its edge. That missed our pass mark, since it lacked over a fifth of the levels. It gave no value for 1 more. The tests of the method as it's run here weren't blind: the calculation, and our rules for which values count, were refined after results on those cases had been seen, though nothing was fitted to them."}, "values": {"host_band_gap_eV": 1.15, "stable_charges": [2, 1, 0], "further_charges_may_be_stable": true, "transition_levels": [{"charges": "+2/+1", "above_valence_band_eV": 0.09, "below_conduction_band_eV": 1.05}, {"charges": "+1/0", "above_valence_band_eV": null, "below_conduction_band_eV": null}]}}, "DD-RSH-CAM": {"method": {"name": "DD-RSH-CAM supercell at one k-point, with the atoms relaxed from where r²SCAN+rVV10 left them after a search in PBEsol, and corrected for its size, with r²SCAN+rVV10's changes of energy in a larger supercell of 96 atoms at four k-points", "program": "Our DFT code, after the semilocal runs in VASP 6.6.1, with our own scripts for the search, the relaxations and the size correction", "known_error": "As it's run here, against 9 measured levels of interstitials (all in Si or Ge), this method was 0.23 eV off on average, or 20% of the gap (54% at worst), and mostly too high, where guessing mid-gap is 26% off. Any that it didn't find in the gap (2) count as at its edge. That missed our pass mark, since it lacked over a fifth of the levels. It gave no value for 1 more. The tests of the method as it's run here weren't blind: the calculation, and our rules for which values count, were refined after results on those cases had been seen, though nothing was fitted to them."}, "values": {"host_band_gap_eV": 1.18, "stable_charges": [2, 1, 0], "further_charges_may_be_stable": true, "transition_levels": [{"charges": "+2/+1", "above_valence_band_eV": 0.28, "below_conduction_band_eV": 0.89}, {"charges": "+1/0", "above_valence_band_eV": null, "below_conduction_band_eV": null}], "capture_of_a_carrier": {"check_of_the_relaxation_energy": {"method": "r²SCAN+rVV10 in VASP, on its own structures, corrected for each cell's size", "in_the_first_supercell_at_one_k_point_eV": 0.17, "in_96_atoms_with_four_k_points_eV": 0.11, "note": "With those four the defect's level is a partly filled band, which can hide a real Jahn–Teller distortion, so that cell's value may itself be too low."}, "doubt": "In r²SCAN+rVV10 a larger supercell with four k-points makes the relaxation energy 35% lower. With those four the defect's level is a partly filled band, which can hide a real Jahn–Teller distortion, so that cell's value may itself be too low. Neither cell's value is known to be right. This capture's own is the first cell's, so it and the distance, Huang–Rhys factor, barrier and emission that go with it can't be trusted. The zero-phonon line doesn't depend on it.", "charge_before": 2, "captures": "electron", "zero_phonon_line_eV": 0.89, "relaxation_energy_eV": 0.18, "mean_phonon_energy_meV": 30, "huang_rhys_factor": null, "classical_barrier_to_nonradiative_capture_eV": null, "emission_peak_if_radiative_eV": null, "emission_width_at_300_K_eV": null}}}}, "agreement": "The functionals r²SCAN+rVV10, HSE06 and DD-RSH-CAM agree that this defect can turn positive (a donor level), and that it is stable at a charge of +2, +1 and 0. A level counts here however deep it is, and needn't dope the crystal. Further charges may be stable in each. The one level that can be compared is (+2/+1): r²SCAN+rVV10, HSE06 and DD-RSH-CAM put it 10%, 8% and 24% of the way up their gaps, and differ by 16% of the gap. Levels that aren't settled in r²SCAN+rVV10, HSE06 and DD-RSH-CAM are left out of this comparison, and may differ more. These results aren't independent: the hybrids start from r²SCAN+rVV10's structures and spins, or from each other's, and try no other charge, and r²SCAN+rVV10 takes HSE06's band edges.", "formation_energy_from_the_elements_in_mid_gap": {"about": "The guest comes from its element at 0 K, and any atom that it replaces returns to its own, so no compound limits their chemical potentials. The Fermi level is in the middle of HSE06's gap, and each method has its own lowest charge there. The elements have r²SCAN's structures and magnetic orders in each method, but for weak moments and moves worth under 0.05 eV, and any change that r²SCAN found in a larger supercell is added in each. Unless it's noted otherwise, the r²SCAN and rev-vdW-DF2 values are VASP's, shifted by our DFT code's difference from it on single points in r²SCAN. The HSE06 value comes from the same code and supercells as its levels, with no dispersion forces. The rev-vdW-DF2 value comes from single points in VASP on r²SCAN's structures and spins, at each charge within 0.5 eV of the lowest in r²SCAN. HSE06's and rev-vdW-DF2's formation energies haven't been checked against measurements.", "r²SCAN+rVV10": {"program": "VASP, shifted towards our DFT code", "charge": 1, "energy_eV": 1.07}, "HSE06": {"no_value": "It isn't settled in this method."}, "rev-vdW-DF2": {"program": "VASP, shifted towards our DFT code", "charge": 1, "energy_eV": 1.62}, "agreement": {"on_the_sign": "they agree", "spread_eV": 0.55, "spread_as_percent_of_the_mean_size": 41}}, "explaining_quantities": {"about": "These are for the first supercell, and the charges that came out stable, except those whose energy is only an estimate. Each functional relaxes from the last one's structure, and stops once it's predicted to gain under 8 meV more (16 in r²SCAN, after its first step), so distances may be a few hundredths of an Å off its own minimum, or still the last one's. One k-point can split bonds that should be equal, by as much as 6% for a soft centre in a narrow gap, and so a splitting of that size doesn't show a real distortion. A guest's move off its site may be false too. Orbitals are Kohn–Sham ones at the supercell's one k-point, which misses the band edges, and count from that functional's own valence-band top with no correction for the cell's charge, so they aren't transition levels. The nearest atoms needn't all be bonded.", "host_band_edges_on_r²SCAN+rVV10's_structure_with_the_mean_potentials_aligned": {"r²SCAN+rVV10": {"valence_band_top_eV": 0.0, "conduction_band_bottom_eV": 0.81}, "HSE06": {"valence_band_top_eV": -0.21, "conduction_band_bottom_eV": 0.93}}, "host_static_permittivity_in_r²SCAN_principal_values": [13.2, 13.2, 13.2], "r²SCAN+rVV10": {"moments_and_shares": "within VASP's atomic spheres", "by_charge": {"+2": {"nearest_atoms_Å": {"P": [2.47, 2.47, 2.48], "As": [2.65], "In": [3.0, 3.05, 3.07]}, "largest_move_of_a_host_atom_Å": 0.18, "the_cell's_moment_μB": 4, "moment_on_the_guest_μB": 3.28, "highest_filled_orbital": {"eV": -0.23, "percent_on_the_guest": 50}, "lowest_empty_orbital": {"eV": 0.12, "percent_on_the_guest": 60}}, "+1": {"nearest_atoms_Å": {"P": [2.53, 2.53, 2.54], "As": [2.69], "In": [2.99, 3.0, 3.01, 3.11, 3.12, 3.13]}, "largest_move_of_a_host_atom_Å": 0.11, "the_cell's_moment_μB": 5, "moment_on_the_guest_μB": 3.62, "highest_filled_orbital": {"eV": 0.21, "percent_on_the_guest": 66}, "lowest_empty_orbital": {"eV": 1.92, "percent_on_the_guest": 15}}}}, "HSE06": {"moments_and_shares": "Hirshfeld's and Voronoi's, in our DFT code", "by_charge": {"+2": {"nearest_atoms_Å": {"P": [2.48, 2.49, 2.49], "As": [2.66], "In": [3.01, 3.05, 3.07]}, "largest_move_of_a_host_atom_Å": 0.18, "the_cell's_moment_μB": 4, "moment_on_the_guest_μB": 3.58, "highest_filled_orbital": {"eV": -0.5, "percent_on_the_guest": 14}, "lowest_empty_orbital": {"eV": 0.77, "percent_on_the_guest": 50}}, "+1": {"no_atom_moved_in_this_functional": true, "nearest_atoms_Å": {"P": [2.53, 2.53, 2.54], "As": [2.69], "In": [2.99, 3.0, 3.01, 3.11, 3.12, 3.13]}, "largest_move_of_a_host_atom_Å": 0.11, "the_cell's_moment_μB": 5, "moment_on_the_guest_μB": 4.06, "highest_filled_orbital": {"eV": -0.03, "percent_on_the_guest": 42}, "lowest_empty_orbital": {"eV": 2.36, "percent_on_the_guest": 9}}}}, "DD-RSH-CAM": {"moments_and_shares": "Hirshfeld's and Voronoi's, in our DFT code", "by_charge": {"+2": {"nearest_atoms_Å": {"P": [2.49, 2.5, 2.51], "As": [2.67], "In": [3.02, 3.06, 3.07]}, "largest_move_of_a_host_atom_Å": 0.19, "the_cell's_moment_μB": 4, "moment_on_the_guest_μB": 3.63, "highest_filled_orbital": {"eV": -0.62, "percent_on_the_guest": 4}, "lowest_empty_orbital": {"eV": 1.38, "percent_on_the_guest": 53}}, "+1": {"nearest_atoms_Å": {"P": [2.55, 2.55, 2.56], "As": [2.69], "In": [3.0, 3.0, 3.01, 3.11, 3.11, 3.11]}, "largest_move_of_a_host_atom_Å": 0.11, "the_cell's_moment_μB": 5, "moment_on_the_guest_μB": 4.21, "highest_filled_orbital": {"eV": -0.25, "percent_on_the_guest": 30}, "lowest_empty_orbital": {"eV": 2.43, "percent_on_the_guest": 8}}}}}, "structure": {"host": {"relaxed_in": "r²SCAN+rVV10", "relaxed_by": "our DFT code", "cell": {"a": 5.934}, "sites": [["In", "4e", 0.2539, 0.2539, 0.2539], ["As", "1a", 0, 0, 0], ["P", "3c", 0, 0.5, 0.5]], "starting_structure": "an ordered model of a disordered alloy, made by putting other elements into a structure from the Materials Project or the Crystallography Open Database and relaxing it with the learned potential PET-OMat"}, "defect_in_r²SCAN+rVV10": {"supercell_vectors_Å": [[-5.934, -5.934, 5.934], [-5.934, 5.934, 5.934], [-5.934, 0.0, -11.868]], "the_16_nearest_atoms_from_the_guest_by_charge_Å": {"+2": [["P", -1.39, 1.37, -1.51], ["P", -1.4, -1.48, 1.4], ["P", 1.52, 1.37, 1.4], ["As", 1.55, -1.5, -1.54], ["In", 0.03, 3.0, -0.03], ["In", 0.01, -0.03, 3.05], ["In", -3.07, -0.03, -0.02], ["In", 0.04, -3.13, -0.04], ["In", 0.06, -0.03, -3.18], ["In", 3.2, -0.03, -0.05], ["P", -1.43, 4.43, 1.45], ["P", -1.46, 1.46, 4.44], ["P", -4.45, 1.46, 1.46], ["As", 1.56, -1.56, 4.41], ["As", -4.43, -1.56, -1.57], ["As", 1.56, 4.43, -1.56]], "+1": [["P", 1.53, 1.42, 1.43], ["P", -1.43, 1.42, -1.53], ["P", -1.43, -1.53, 1.42], ["As", 1.55, -1.56, -1.55], ["In", 0.03, 2.99, -0.03], ["In", 0.03, -0.04, 3.0], ["In", -3.01, -0.04, -0.03], ["In", 0.03, -0.04, -3.11], ["In", 3.12, -0.04, -0.02], ["In", 0.03, -3.13, -0.03], ["P", -1.45, 4.42, 1.45], ["P", -1.44, 1.44, 4.43], ["P", -4.43, 1.44, 1.44], ["As", 1.56, 4.41, -1.56], ["As", 1.55, -1.57, 4.42], ["As", -4.42, -1.57, -1.56]]}}}, "notes": {"on all the methods": ["Charges from +6 to −4 were calculated, in a supercell of 48 atoms whose images lie 10.3 Å apart. There, at one mean-value k-point, away from Γ, VASP relaxed 103 defect structures with PBEsol, and then, with r²SCAN+rVV10, the best at each charge that the defect held. A relaxation stops, often at its first step in the second functional, once it is predicted to gain under 4 meV more in the first or 8 meV in the second (16 after its first step), and that gain is counted. One that runs out of steps may have up to 50 meV left. The size correction (after Kumagai and Oba) uses a static permittivity of 13.2. Of the structures in PBEsol, 36 began from random places, at charges of +3, +2 and +1. Where PBEsol left other forms near the best there, the lowest few were relaxed in r²SCAN+rVV10 too. Last, one in PBEsol began from the best structure of a nearby charge. That stage found no clearly lower state that is counted.", "Only its likeliest places and some random ones were calculated, so a lower one may have been missed.", "A guest that takes a host atom's site, and leaves that atom between the others, can count as this defect too, but the search often misses such forms. The values aren't compared with those of the two as separate defects, which may cost less.", "Only the nearest neighbours are listed, so longer bonds may be left out.", "Every value leaves out spin–orbit coupling, which in r²SCAN+rVV10 narrows the host's gap by 0.05 eV (6%).", "The host was relaxed with its symmetry kept. On a coarser k-mesh that both codes took, VASP's gap with the supercell's PAW files differs from our DFT code's in HSE06 by −0.004 eV (−0.3%), and in DD-RSH-CAM by −0.033 eV (−2.8%).", "DD-RSH-CAM's share of exact exchange comes from the electronic permittivity in r²SCAN, and wasn't made self-consistent. Fitted to the screening in the random-phase approximation on r²SCAN's bands, its inverse range is 1.20 Å⁻¹.", "The search can still miss a lower structure. In 91 settled defects of a random sample, twelve further random starting structures at each charge that they held lowered the least energy at some Fermi level by over 0.1 eV in 11, in r²SCAN's first supercell. The median of those falls was 0.4 eV (17% of the gap), and the largest 1.9 eV. Counting unstable charges too, 27 of 424 states fell by over 0.1 eV. This record's values include no such further random structures.", "To scale any error here, 0.1 eV is 8.7% of this crystal's gap in HSE06. The tests and other runs of ours that the methods' notes cite mostly used earlier builds of the programs."], "on r²SCAN+rVV10": ["At a charge of +4, −3 and −4, HSE06's search found another spin lower, by up to 1.50 eV. That may not have been run or counted in r²SCAN, so its energy there may be too high, and a level wrong or missing.", "Aligned by the mean electrostatic potential, HSE06's valence-band top lies 0.21 eV below r²SCAN+rVV10's, and its conduction-band bottom 0.12 eV above r²SCAN+rVV10's, whose gap is 0.81 eV with the supercell's settings. Unless it is said below, a deep level stays put while those edges move, so its depth changes by that edge's shift.", "With r²SCAN+rVV10, VASP also relaxed the states that are stable or nearly so in a larger supercell, of 96 atoms whose images lie 14.5 Å apart, and corrected them likewise. That changed their energies by −0.11 eV at +2 and −0.02 eV at +1. In that cell they and the perfect crystal were last relaxed with four k-points in place of one, which by itself changed their energies by up to 0.06 eV. The results include those changes, while the structures are the first cell's. Any other charge takes the change of the nearest one that was repeated. Counting from the valence-band top, the first cell alone gave (+2/+1) at 0.02 eV; (+1/0) not settled.", "The level (+1/0) isn't given: a further electron may well be held like the one before it, but this method can't show how deeply. It isn't known whether the defect can turn negative.", "At a charge of +2, with four unpaired electrons and 96% of the atoms' spin on one Cr, it has 3 P at 2.47 Å, 1 As at 2.65 Å and 1 In at 3.00 Å. At a charge of +1, with five unpaired electrons and 94% of the atoms' spin on one Cr, it has 3 P at 2.53 Å, 1 As at 2.69 Å and 3 In at 3.00 Å.", "These energies put the crystal 4 meV per atom above its competing phases of other formulas, which is within the functional's error, so it is taken as level with them, which narrows the chemical potentials' range or fixes them. From its element at 0 K, whatever else that would form, it costs 0.47 eV less.", "At a charge of −3 at least one starting structure didn't settle, or moved atoms too far out for this cell, and is left out. Where Cr has a partly filled d or f shell, its levels are less sure, since r²SCAN misplaces such a shell. That near the valence-band top, and at so high a charge, (+2/+1) may not lie in the gap at all, given the error of the correction for the cell's size.", "These further numbers aren't settled. By r²SCAN+rVV10's own states, at +6, +5, +4, +3, +2, +1, 0, −1, −2, −3 and −4, (+1/0) lies 0.96 eV inside the conduction band. A carrier in a wide orbital is counted from its band edge there, and moves with it from r²SCAN to HSE06. The energy of so spread an electron depends on the cell. At its one k-point, the perfect crystal's lowest empty level lies 1.35 eV above the conduction-band bottom.", "These numbers aren't settled, and are only for information. With the Fermi level at the valence-band top, the formation energy came out at 2.11 eV or less at a charge of 0. A bound isn't a run's energy, but that of the next charge with a weakly bound carrier added.", "With the Fermi level at the valence-band top, the formation energy is 5.05 eV at a charge of +6, 5.45 eV at −1, 7.57 eV at −2, 10.40 eV at −3 and 12.90 eV at −4. By these runs those charges are never stable, and in a larger cell the defect may not keep them.", "No formation energy is given at a charge of +4, where the spin that lay lowest in PBEsol had some of its charge in a band, so that the one that was kept may be an excited state.", "At a charge of +3, where it isn't stable, the last carriers may be the band's own, which only so small a cell holds near the defect. The size correction reaches 1.5 eV in the first supercell, so the energy at a charge of +3 is less sure. The level (+2/+1) lies inside r²SCAN's own valence band, and would leave the gap if it moved with that edge to HSE06's.", "The chemical potentials rest on energies at 0 K in r²SCAN+rVV10, by our DFT code, of the elements, the host and any competing phases, each relaxed within its symmetry and searched for lower magnetic states in small cells. Those phases were picked from lists of known and predicted crystals by earlier calculations and learned potentials' estimates, so one may have been missed. Unmeasured cells that seem to be only the host with a little of the guest weren't counted."], "on HSE06": ["Our DFT code then relaxed the perfect cell and twelve of the defect's structures in HSE06, on the same lattice but without dispersion forces. The perfect cell's atoms hardly moved. The valence-band top and the gap of 1.15 eV are HSE06's by our DFT code for the crystal's own cell, whose atoms were relaxed likewise, but on a k-mesh and with its symmetry kept. That hardly changed the gap.", "At each structure's end our DFT code searched for a lower electronic state, with the net spin free. The atoms were held in that search, so it can miss a state that is lower only once they have moved. At a charge of +6 it found a state 0.15 eV lower, with a net moment of 0.0 μB, which isn't counted, since a carrier is in a band or a wide orbital there, which gains too much by exchange with itself in so small a cell. At a charge of +4 the state that counts is that search's, with two unpaired electrons, and lies 1.50 eV below the state with no net spin from which the search began, which is part of its gain on relaxing. At a charge of −3 the state that counts is that search's, with three unpaired electrons, and lies 0.54 eV below the state with one unpaired electron from which the search began, which is part of its gain on relaxing. At a charge of −4 the state that counts is that search's, with four unpaired electrons, and lies 0.51 eV below the state with two unpaired electrons from which the search began, which is part of its gain on relaxing.", "With r²SCAN+rVV10, VASP also relaxed the states that are stable or nearly so in a larger supercell, of 96 atoms whose images lie 14.5 Å apart, and corrected them likewise. That changed their energies by −0.11 eV at +2 and −0.02 eV at +1. In that cell they and the perfect crystal were last relaxed with four k-points in place of one, which by itself changed their energies by up to 0.06 eV. HSE06 wasn't run in that cell, and its energies at those charges are given the same changes. Any other charge takes the change of the nearest one that was repeated.", "As the Fermi level rises through the gap, the defect's charge goes from +2 to +1, then 0. (+2/+1) lies 0.09 eV above the valence-band top and 1.05 eV below the conduction-band bottom. (+1/0) isn't settled: at a charge of 0, a further electron may well be held like the one before it, but this method can't show by how much. It isn't known whether the defect can turn negative.", "Counting from the valence-band top, the study from r²SCAN+rVV10's energies, in the same gap, has (+2/+1) at 0.11 eV; (+1/0) not settled.", "At a charge of +2, with four unpaired electrons and 89% of the atoms' spin on one Cr, it has 3 P at 2.48 Å, 1 As at 2.66 Å and 1 In at 3.01 Å. At a charge of +1, with five unpaired electrons and 81% of the atoms' spin on one Cr, it has 3 P at 2.53 Å, 1 As at 2.69 Å and 3 In at 3.00 Å.", "In HSE06 some of the charge is in a band at a charge of −1, so that state is left out.", "The defect's own relaxation in HSE06 gained 0.15 eV at +6, 1.55 eV at +4, 0.01 eV at +3, 0.01 eV at +2, 0.00 eV at +1, 0.02 eV at 0, 0.06 eV at −2, 0.64 eV at −3 and 0.63 eV at −4.", "At a charge of −3 at least one starting structure didn't settle, or moved atoms too far out for this cell, and is left out. Where Cr has a partly filled d or f shell, its levels are less sure, since its starting structures and spins come from semilocal functionals, and a hybrid too can misplace such a shell. That near the valence-band top, and at so high a charge, (+2/+1) may not lie in the gap at all, given the error of the correction for the cell's size.", "These further numbers aren't settled. By HSE06's own states, at +6, +4, +3, +2, +1, 0, −1, −2, −3 and −4, (+1/0) lies 0.96 eV inside the conduction band. The energy of so spread an electron depends on the cell. At its one k-point, the perfect crystal's lowest empty level lies 1.42 eV above the conduction-band bottom, and the electron gains up to 0.10 eV by exchange with itself."], "on DD-RSH-CAM": ["Our DFT code then relaxed the perfect cell and twelve of the defect's structures in DD-RSH-CAM, on the same lattice but without dispersion forces. The perfect cell's atoms hardly moved. The valence-band top and the gap of 1.18 eV are DD-RSH-CAM's by our DFT code for the crystal's own cell, whose atoms were relaxed likewise, but on a k-mesh and with its symmetry kept. That hardly changed the gap. DD-RSH-CAM's share of exact exchange falls from 100% at short range to 10% at long range, which is the inverse of the crystal's electronic permittivity, and is half way between at 0.4 Å.", "At each structure's end our DFT code searched for a lower electronic state, with the net spin free. The atoms were held in that search, so it can miss a state that is lower only once they have moved. At a charge of +6 it found a state 1.06 eV lower, with a net moment of 2.0 μB, which isn't counted, since a carrier is in a band or a wide orbital there, which gains too much by exchange with itself in so small a cell. At a charge of +4 the state that counts is that search's, with two unpaired electrons, and lies 2.42 eV below the state with no net spin from which the search began, which is part of its gain on relaxing. At a charge of −3 the state that counts is that search's, with three unpaired electrons, and lies 0.58 eV below the state with one unpaired electron from which the search began, which is part of its gain on relaxing. At a charge of −4 the state that counts is that search's, with four unpaired electrons, and lies 0.45 eV below the state with two unpaired electrons from which the search began, which is part of its gain on relaxing.", "With r²SCAN+rVV10, VASP also relaxed the states that are stable or nearly so in a larger supercell, of 96 atoms whose images lie 14.5 Å apart, and corrected them likewise. That changed their energies by −0.11 eV at +2 and −0.02 eV at +1. In that cell they and the perfect crystal were last relaxed with four k-points in place of one, which by itself changed their energies by up to 0.06 eV. DD-RSH-CAM wasn't run in that cell, and its energies at those charges are given the same changes. Any other charge takes the change of the nearest one that was repeated.", "As the Fermi level rises through the gap, the defect's charge goes from +2 to +1, then 0. (+2/+1) lies 0.28 eV above the valence-band top and 0.89 eV below the conduction-band bottom. (+1/0) isn't settled: at a charge of 0, a further electron may well be held like the one before it, but this method can't show by how much. It isn't known whether the defect can turn negative.", "Counting from the valence-band top, the study from r²SCAN+rVV10's energies, in HSE06's gap of 1.1 eV, has (+2/+1) at 0.11 eV; (+1/0) not settled. That puts (+2/+1) 1.03 eV below HSE06's conduction-band bottom.", "At a charge of +2, with four unpaired electrons and 91% of the atoms' spin on one Cr, it has 3 P at 2.50 Å, 1 As at 2.67 Å and 1 In at 3.02 Å. At a charge of +1, with five unpaired electrons and 84% of the atoms' spin on one Cr, it has 3 P at 2.55 Å, 1 As at 2.69 Å and 5 In at 3.00 to 3.11 Å.", "In DD-RSH-CAM some of the charge is in a band at a charge of −1, so that state is left out.", "The defect's own relaxation in DD-RSH-CAM gained 0.15 eV at +6, 2.46 eV at +4, 0.03 eV at +3, 0.02 eV at +2, 0.01 eV at +1, 0.05 eV at 0, 0.12 eV at −2, 1.03 eV at −3 and 0.90 eV at −4.", "At a charge of +2 the defect can capture an electron from the conduction-band bottom, which frees 0.89 eV. The atoms then move, by 2.0 amu^½ Å in mass-weighted distance, and give 0.18 eV to phonons. Of that relaxation, 0.03 eV is the correction for the cell's size, mostly for the ions' polarisation beyond it. The motion and its forces are only those within the cell. By the forces that set off that motion, the phonons' mean energy is 30 meV. Any error in DD-RSH-CAM's gap passes into these energies. This isn't the light of a transition within Cr's own d or f shells, which wasn't calculated. This hybrid's light, as it's calculated here, wasn't checked against measurement. In r²SCAN+rVV10 a larger supercell with four k-points makes the relaxation energy 35% lower. With those four the defect's level is a partly filled band, which can hide a real Jahn–Teller distortion, so that cell's value may itself be too low. Neither cell's value is known to be right. This capture's own is the first cell's, so it and the distance, Huang–Rhys factor, barrier and emission that go with it can't be trusted. The zero-phonon line doesn't depend on it.", "At a charge of −3 at least one starting structure didn't settle, or moved atoms too far out for this cell, and is left out. Where Cr has a partly filled d or f shell, its levels are less sure, since its starting structures and spins come from semilocal functionals, and a hybrid too can misplace such a shell. That near the valence-band top, and at so high a charge, (+2/+1) may not lie in the gap at all, given the error of the correction for the cell's size.", "These further numbers aren't settled. By DD-RSH-CAM's own states, at +6, +4, +3, +2, +1, 0, −1, −2, −3 and −4, (+1/0) lies 0.94 eV inside the conduction band. The energy of so spread an electron depends on the cell. At its one k-point, the perfect crystal's lowest empty level lies 1.43 eV above the conduction-band bottom, and the electron gains up to 0.17 eV by exchange with itself."]}, "run_times": ["HSE06 single point, with a search for lower states, in our DFT code (48 atoms): 453 s on 8 vCPUs (Intel Xeon).", "HSE06 relaxation, with a search for lower states, in our DFT code, 14 runs (48 to 49 atoms): 292 to 2,328 s each on 8 vCPUs (Intel Xeon).", "HSE06 band edges of the host in our DFT code, 2 runs (8 atoms): 13 to 15 s each on 16 vCPUs (Intel Xeon).", "HSE06 relaxation of the host's own cell in our DFT code (8 atoms): 31 s on 8 vCPUs (Intel Xeon).", "DD-RSH-CAM single point, with a search for lower states, in our DFT code, 2 runs (48 to 49 atoms): 607 to 898 s each on 8 vCPUs (Intel Xeon).", "DD-RSH-CAM relaxation, with a search for lower states, in our DFT code, 14 runs (48 to 49 atoms): 231 to 7,715 s each on 8 vCPUs (AMD EPYC, Intel Xeon).", "DD-RSH-CAM band edges of the host in our DFT code, 2 runs (8 atoms): 23 to 30 s each on 16 vCPUs (Intel Xeon).", "DD-RSH-CAM relaxation of the host's own cell in our DFT code (8 atoms): 18 s on 8 vCPUs (AMD EPYC).", "HSE06 single point of a reference in our DFT code (2 atoms): 29 s on 8 vCPUs (AMD EPYC).", "r²SCAN+rVV10 single point, with a search for lower states, in our DFT code, 3 runs (48 to 49 atoms): 37 to 352 s each on 8 vCPUs (AMD EPYC, Intel Xeon).", "r²SCAN+rVV10 single point of a reference in our DFT code (2 atoms): 6 s on 8 vCPUs (AMD EPYC)."]}